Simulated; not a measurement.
{"material": "amorphous Ge₁₃Se₅₇S₃₀", "nominal_atomic_percent": {"Ge": 13.0, "S": 30.0, "Se": 57.0}, "how_its_cells_were_made": "A learned potential (a NEP) cooled 6 melts of about 100 atoms (starting temperature 1200 K) at 0.7 K/ps, under 0.3 GPa, and another, PET-MAD, annealed them. VASP, in r²SCAN+rVV10 without spin, then relaxed each glass's atoms and volume at 0 K. The melts were cooled under a load, which was chosen to bring six trial glasses near their measured densities. So fast a quench leaves more disorder than a real glass has, and the composition may really crystallise or unmix.", "cell": "Number 1 of 6. One cell's values scatter about the glass's.", "atoms_in_the_cell": {"Ge": 13, "S": 30, "Se": 57}, "structure": {"method": "A learned potential's quench, last relaxed in r²SCAN+rVV10 by our DFT code.", "cubic_cell_side_angstrom": 14.428, "positions_angstrom": {"Ge": [[11.25, 1.56, 3.03], [0.48, 13.48, 9.88], [7.88, 6.86, 3.9], [9.89, 4.62, 2.47], [1.68, 0.55, 12.6], [5.65, 3.65, 6.09], [0.65, 8.59, 7.44], [1.41, 7.18, 10.66], [0.36, 7.53, 4.6], [10.84, 13.31, 4.43], [3.64, 9.8, 9.05], [1.02, 5.9, 13.76], [7.0, 0.3, 5.73]], "S": [[2.27, 4.48, 12.55], [2.01, 14.18, 8.38], [14.33, 10.69, 2.87], [6.04, 6.89, 5.25], [12.38, 10.88, 2.34], [6.3, 2.12, 4.62], [1.22, 7.9, 12.77], [12.21, 13.44, 14.27], [6.42, 1.65, 12.77], [5.22, 0.14, 12.15], [2.01, 7.36, 6.15], [4.87, 5.31, 4.73], [7.67, 5.01, 2.66], [4.85, 7.87, 1.93], [3.39, 7.67, 9.78], [0.26, 3.93, 7.44], [10.53, 7.51, 9.87], [9.65, 14.42, 2.88], [7.31, 4.46, 7.37], [1.56, 1.66, 3.16], [5.76, 5.45, 12.1], [4.0, 11.85, 4.76], [8.72, 10.1, 1.67], [14.33, 0.68, 11.26], [3.91, 13.94, 1.71], [9.93, 2.3, 11.45], [2.0, 5.79, 1.33], [11.96, 8.41, 14.42], [10.55, 3.33, 4.18], [9.53, 5.87, 9.28]], "Se": [[5.53, 13.8, 7.35], [7.48, 9.16, 3.24], [7.9, 4.95, 12.7], [10.99, 4.28, 8.7], [10.57, 8.92, 8.1], [4.87, 9.22, 7.11], [2.95, 14.42, 3.64], [3.47, 1.03, 11.09], [0.58, 0.26, 6.76], [3.96, 2.79, 7.52], [6.79, 11.1, 10.54], [8.09, 6.61, 14.27], [4.11, 9.96, 1.55], [5.6, 2.4, 0.28], [4.05, 6.43, 0.56], [10.39, 0.15, 11.12], [7.22, 9.07, 7.67], [7.49, 10.12, 14.26], [1.18, 2.14, 14.28], [11.2, 10.17, 13.39], [12.14, 2.33, 0.98], [13.0, 12.9, 8.58], [11.67, 3.49, 10.81], [10.0, 6.8, 4.99], [5.24, 4.38, 10.3], [12.12, 6.88, 12.74], [1.66, 10.67, 8.06], [9.07, 0.96, 6.73], [10.05, 3.41, 0.45], [10.04, 10.89, 9.26], [13.34, 8.91, 5.87], [5.59, 1.42, 8.54], [7.1, 8.86, 9.99], [0.28, 0.79, 1.59], [4.38, 11.35, 10.69], [11.05, 10.97, 4.13], [8.55, 8.53, 12.9], [13.15, 5.25, 14.02], [7.23, 12.99, 4.1], [10.84, 6.81, 2.76], [13.2, 5.0, 6.23], [11.99, 11.57, 10.34], [13.97, 7.69, 9.32], [13.74, 1.96, 7.79], [6.08, 11.43, 5.47], [1.21, 4.81, 10.64], [10.26, 13.69, 13.3], [1.44, 11.7, 11.21], [13.13, 11.61, 13.4], [5.89, 0.49, 1.6], [12.8, 0.23, 4.26], [0.56, 8.59, 2.45], [6.0, 5.8, 8.52], [1.81, 12.73, 13.35], [3.11, 10.18, 3.7], [10.0, 13.26, 6.66], [14.1, 5.3, 4.1]]}}, "density": {"method": "The volume that VASP's r²SCAN+rVV10 gave after the learned potential's quench.", "known_error": "It was about 4% under the measured density in 32 chalcogenide glasses and films.", "g_per_cm3": 3.54}, "thermal_conductivity": {"method": "Calculated by the harmonic theory of Allen and Feldman, in r²SCAN+rVV10 without spin, by our plane-wave PAW DFT code. That relaxed the cell's atoms again at its volume, to 0.003 eV/Å, and found its force constants by perturbation theory, at 300 eV and Γ. They were interpolated to 4×4×4 wavevectors, with the long-ranged forces of the Born charges. A mode's diffusivity sums its couplings to the others by the heat flux, and we gave that sum's delta function a Gaussian's standard deviation of 0.44 meV, which is four spacings of the lower half of the modes. The modes have Bose–Einstein statistics, and the structure is frozen at every temperature. Anharmonicity, the long free paths of sound waves, any electrons' heat and a film's interfaces are left out.", "known_error": "It usually reads low, and it failed its check on changes. For about 35 chalcogenide glasses and films at room temperature, it gave a median of about 0.75 of the measured value, and 0.6 to 1.15 for eight in ten. Most bulk selenides read about 0.7, as did Ge₂Sb₂Te₅, the best-measured film, while one laboratory's films and two Te-rich glasses mostly read high. It followed the changes among bulk Ge–Ga–Se glasses, but among like tellurides it did worse than assuming none. Other temperatures are unchecked, and many such glasses soften or crystallise below 600 K.", "at_300_k_w_per_m_k": 0.133, "along_x_y_and_z_at_300_k_w_per_m_k": [0.12, 0.149, 0.129], "by_temperature_w_per_m_k": {"100 K": 0.122, "150 K": 0.128, "200 K": 0.131, "250 K": 0.132, "300 K": 0.133, "400 K": 0.134, "500 K": 0.134, "600 K": 0.134}}, "dielectric_response": {"method": "Perturbation theory in r²SCAN+rVV10 by our DFT code, on one shifted k-point, with the ions' part from the harmonic modes at Γ. One soft mode can dominate that part in a cell.", "known_error": "These weren't checked against measurements, and defect levels in a quenched cell's gap can inflate them. In 99 chalcogenide cells the electronic constant was a median 6% above that of a method in VASP, and the static one 9%.", "electronic_dielectric_constant": 5.89, "static_dielectric_constant": 7.27, "mean_born_charges_e": {"Ge": 2.4, "S": -0.64, "Se": -0.21}}, "run_times": ["r²SCAN+rVV10 relaxation, perturbation theory with a field and Allen–Feldman sums in our DFT code (100 atoms): 817 s on 16 vCPUs (AMD EPYC)."]}